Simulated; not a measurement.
{"formula": "LaPd3As2", "space_group": "C2/m", "property": "relaxed structure and formation energy", "method": {"name": "r²SCAN", "program": "dft", "known_error": "On compounds other than oxides and halides in our tests, it missed measured formation enthalpies by 0.06 eV per atom and volumes by 1.6% on average. Its competing phases and elements may have used any of our builds. Put on one zero, their energies agreed within 0.13 meV per atom in nine of ten, but about one magnetic run in fifty ended in another state."}, "notes": ["A learned potential took the relaxation's first steps, and DFT finished it. No distortion of lower symmetry was looked for, except any that an order of spins or orbitals brings, so the crystal may be unstable against one.", "The hull is built from a list of measured and predicted phases of these elements, in the same method. Most of those were relaxed by a learned potential and then loosely by DFT, which in a few left the potential's cell as it was.", "In our tests the cohesive energies of 22 transition metals missed by 0.4 eV per atom on average, and a compound carries its elements' errors in proportion.", "The states at the Fermi level are averaged over about 0.1 eV.", "A label such as La1 counts that element's sites, in the structure's order.", "The formation energy is relative to double hcp La, fcc Pd (ferromagnetic in r²SCAN, unlike the real metal; the moments lower that metal by about 10 meV per Pd atom) and black As (not its usual form).", "Our list of phases has no other structure of this formula, so none was compared."], "structure": {"cell": {"a": 16.834, "b": 4.169, "c": 10.07, "beta": 108.04}, "sites": [["La", "2a", 0, 0, 0], ["La", "4i", 0.1556, 0, 0.7032], ["Pd", "2d", 0, 0.5, 0.5], ["Pd", "4i", 0.0466, 0, 0.3364], ["Pd", "4i", 0.2218, 0, 0.3919], ["Pd", "4i", 0.325, 0, 0.0342], ["Pd", "4i", 0.3722, 0, 0.7955], ["As", "4i", 0.2005, 0, 0.1264], ["As", "4i", 0.3638, 0, 0.5474], ["As", "4i", 0.4651, 0, 0.2197]], "relaxed_in": "r²SCAN", "before_relaxation": {"source": "a calculated one from the Alexandria database", "space_group": "C2/m", "cell": {"a": 16.903, "b": 4.202, "c": 10.123, "beta": 108.15}, "sites": [["La", "2a", 0, 0, 0], ["La", "4i", 0.1553, 0, 0.7013], ["Pd", "2d", 0, 0.5, 0.5], ["Pd", "4i", 0.0443, 0, 0.3361], ["Pd", "4i", 0.2203, 0, 0.392], ["Pd", "4i", 0.3231, 0, 0.034], ["Pd", "4i", 0.3738, 0, 0.7974], ["As", "4i", 0.1999, 0, 0.1279], ["As", "4i", 0.3635, 0, 0.5476], ["As", "4i", 0.4642, 0, 0.2179]]}}, "values": {"formation_energy_eV_per_atom": -0.926, "energy_above_hull_meV_per_atom": 0, "cohesive_energy_eV_per_atom": 4.59, "band_gap_eV": 0.0, "states_at_fermi_level_per_eV_per_atom": 0.41, "unenhanced_sommerfeld_coefficient_mJ_per_K2_per_mol_of_atoms": 0.97, "density_g_per_cm3": 9.02, "volume_Å3_per_atom": 18.66, "magnetic_order": "none", "dimensions_of_bonding": 3, "is_polar": false, "nearest_neighbours_Å": {"Pd–As": 2.42, "La–As": 3.17}, "neighbours": {"La1": "6 As at 3.22 Å and 6 Pd (2 at 3.23 and 4 at 3.24 Å) [LaAs₆ octahedron, angles 81 to 99°]", "La2": "6 As (2 at 3.17, 2 at 3.21 and 2 at 3.25 Å) and 11 Pd at 3.28 to 3.65 Å [LaAs₆ trigonal prism; 1 more As at 4.09 Å]", "Pd1": "4 As (2 at 2.48 and 2 at 2.70 Å), 4 Pd at 2.91 Å and 4 La at 3.48 Å", "Pd2 and Pd3": "4 As at 2.42 to 2.71 Å, 5 Pd at 2.83 to 3.02 Å and 3 La at 3.23 to 3.64 Å", "Pd4": "4 As (1 at 2.51, 1 at 2.54 and 2 at 2.59 Å), 1 Pd at 2.75 Å and 5 La (2 at 3.30, 1 at 3.65 and 2 at 3.71 Å) [PdAs₄ tetrahedron, angles 103 to 115°; 2 more Pd at 3.18 Å]", "Pd5": "4 As (1 at 2.46, 2 at 2.66 and 1 at 2.79 Å), 5 Pd (1 at 2.75, 2 at 2.93 and 2 at 3.02 Å) and 3 La (2 at 3.24 and 1 at 3.47 Å)", "As1": "6 Pd at 2.54 to 2.66 Å and 3 La (1 at 3.22 and 2 at 3.25 Å)", "As2": "7 Pd at 2.42 to 2.71 Å and 2 La at 3.21 Å", "As3": "5 Pd at 2.51 to 2.79 Å and 4 La (2 at 3.17 and 2 at 3.22 Å)"}, "lowest_mixture_of_other_formulas": [{"formula": "LaPd4As2", "space_group": "P4_2/mnm", "share_of_atoms": 0.583, "formation_energy_eV_per_atom": -0.829, "structure_is_from": "Alexandria"}, {"formula": "LaPd2As2", "space_group": "P4/nmm", "share_of_atoms": 0.417, "formation_energy_eV_per_atom": -1.013, "structure_is_by_analogy": true}], "energy_above_that_mixture_meV_per_atom": -20}, "notes_on_the_results": {"notes": ["Through its 6 As, La1 shares edges with 4 La and 10 Pd, and corners with 8 La (La–As–La 137 to 149°) and 12 Pd. Through its 6 As, La2 shares faces with 2 La, edges with 1 La and 11 Pd, and corners with 4 La (La–As–La 137 to 149°) and 14 Pd. Through its 4 As, each Pd shares edges with 3 to 5 La and 3 to 7 Pd, and corners with 3 to 6 La and 6 to 13 Pd (Pd–As–Pd 101 to 144°).", "The relaxed crystal is itself among the listed phases, one built by analogy with a form of CePd₃As₂.", "No lower state came from starting with parallel spins."]}, "run_times": {"relaxation_and_ground_state": ["The learned potential PET-MAD, first guess at the structure, which DFT may not use (18 atoms): 13 s on 4 vCPUs (AMD EPYC).", "r²SCAN single point (18 atoms, 36 k-points, spin-polarised): 42 s on 4 vCPUs (Intel Xeon).", "r²SCAN single point, 4 runs (18 atoms): from 15 s (288 k-points) to 24 s (108 k-points, spin-polarised, light settings) on 16 vCPUs, summing to 74 s.", "r²SCAN relaxation (18 atoms, 120 k-points, 6 steps): 39 s on 16 vCPUs (Intel Xeon).", "r²SCAN single point with band energies (18 atoms, 144 k-points, bands at 225 k-points): 66 s on 16 vCPUs (Intel Xeon).", "Together these used 51 vCPU-minutes."]}}